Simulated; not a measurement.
{"material": "amorphous Si₃₈Hf₃₆La₂₆ oxide", "nominal_atomic_percent": {"Hf": 12.54, "La": 9.06, "O": 65.16, "Si": 13.24}, "how_its_cells_were_made": "The learned potential PET-MAD-S 1.6 cooled 6 melts of about 100 atoms (starting temperature 4200 to 4500 K) at 93 to 98 K/ps, with its pressure corrected to DFT's, to 45% of their starting temperature, and then to 300 K in a few ps. VASP, in r²SCAN+rVV10 without spin, then relaxed each glass's atoms and volume at 0 K. Springs kept the hot anions from pairing. So fast a quench leaves more disorder than a real glass has, and the composition may really crystallise or unmix.", "cell": "Number 5 of 6. One cell's values scatter about the glass's.", "atoms_in_the_cell": {"Hf": 12, "La": 10, "O": 65, "Si": 13}, "structure": {"method": "A learned potential's quench, last relaxed in r²SCAN+rVV10 by our DFT code.", "cubic_cell_side_angstrom": 11.027, "positions_angstrom": {"Hf": [[5.26, 0.04, 2.87], [1.47, 4.98, 2.23], [7.5, 3.91, 8.95], [7.71, 2.71, 0.98], [6.24, 2.99, 6.09], [9.16, 5.89, 1.12], [1.42, 1.6, 8.03], [2.7, 8.23, 7.61], [1.82, 10.54, 4.46], [10.68, 8.27, 6.68], [5.61, 9.89, 8.2], [9.18, 4.87, 4.03]], "La": [[8.06, 8.71, 3.94], [4.59, 3.8, 3.27], [0.61, 5.97, 9.54], [2.98, 1.15, 0.69], [10.52, 0.24, 1.83], [5.43, 6.23, 7.08], [3.88, 8.4, 11.0], [8.86, 0.9, 8.94], [8.2, 8.3, 9.59], [1.39, 4.92, 5.72]], "O": [[4.48, 8.86, 6.51], [7.3, 6.73, 0.64], [2.34, 3.58, 7.5], [9.46, 4.7, 8.61], [0.01, 4.54, 3.63], [1.39, 9.27, 6.23], [3.09, 4.02, 1.23], [0.05, 0.46, 4.54], [10.36, 9.28, 8.63], [0.93, 2.15, 1.07], [3.52, 4.34, 9.75], [6.28, 8.02, 8.33], [4.11, 10.18, 1.45], [9.58, 2.15, 0.16], [6.11, 10.01, 4.56], [9.9, 6.95, 10.61], [6.12, 4.1, 1.19], [1.32, 10.97, 9.02], [8.64, 6.56, 3.08], [10.18, 9.1, 2.86], [1.6, 8.35, 9.49], [4.21, 1.69, 2.42], [2.26, 6.17, 0.18], [9.58, 9.77, 5.89], [0.32, 10.0, 0.12], [5.05, 0.46, 6.96], [1.71, 0.01, 2.6], [2.89, 6.8, 5.43], [7.24, 2.27, 10.07], [8.57, 0.81, 5.16], [3.78, 9.46, 8.97], [10.57, 1.09, 7.05], [9.95, 4.98, 6.0], [1.62, 8.46, 3.64], [2.91, 6.41, 2.75], [6.35, 7.56, 5.19], [6.84, 9.72, 2.06], [0.18, 6.7, 2.18], [6.33, 1.7, 4.11], [5.14, 3.61, 7.83], [3.5, 6.65, 8.29], [6.23, 5.36, 9.55], [0.45, 2.76, 9.49], [8.45, 10.48, 0.03], [8.54, 1.54, 2.62], [6.39, 0.93, 1.14], [8.1, 3.29, 4.75], [8.77, 4.12, 2.22], [8.12, 4.54, 10.89], [7.63, 2.43, 7.51], [5.69, 4.63, 5.18], [4.8, 6.06, 0.42], [3.8, 0.03, 4.53], [10.61, 7.37, 4.79], [7.49, 5.01, 7.07], [2.41, 4.14, 3.83], [4.18, 8.47, 3.87], [6.01, 9.75, 10.47], [3.28, 1.85, 9.03], [4.31, 2.46, 5.51], [0.94, 6.86, 7.37], [2.34, 0.87, 6.3], [7.55, 10.34, 8.29], [9.13, 7.08, 7.42], [11.0, 4.5, 0.53]], "Si": [[5.26, 8.75, 5.08], [9.05, 5.47, 7.24], [3.94, 0.96, 5.9], [3.66, 3.34, 8.48], [3.49, 5.12, 0.11], [7.95, 1.82, 4.08], [2.93, 7.44, 3.95], [9.99, 0.31, 5.73], [6.94, 10.49, 0.6], [0.07, 7.87, 3.3], [6.4, 5.43, 0.17], [0.6, 9.64, 9.63], [11.0, 2.92, 0.02]]}}, "density": {"method": "The volume that VASP's r²SCAN+rVV10 gave after the learned potential's quench.", "known_error": "It was 4% from the measured density (root mean square) in 45 oxide glasses and dense films.", "g_per_cm3": 6.11}, "thermal_conductivity": {"method": "Calculated by the harmonic theory of Allen and Feldman, in r²SCAN+rVV10 without spin, by our plane-wave PAW DFT code. That relaxed the cell's atoms again at its volume, to 0.003 eV/Å, and found its force constants by perturbation theory, at 500 eV and Γ. They were interpolated to 4×4×4 wavevectors, with the long-ranged forces of the Born charges. A mode's diffusivity sums its couplings to the others by the heat flux, and we gave that sum's delta function a Gaussian's standard deviation of 1.2 meV, which is four spacings of the lower half of the modes. The modes have Bose–Einstein statistics, and the structure is frozen at every temperature. Anharmonicity, the long free paths of sound waves, any electrons' heat and a film's interfaces are left out.", "known_error": "It usually reads low, and it failed its check on films. For about 55 bulk oxide glasses at room temperature, it gave a median 0.8 of the measured value, and 0.65 to 1.1 for eight in ten. About a quarter of those were measured as diffusivities, which we multiplied by our own heat capacities. For 19 oxide and nitride films the median was 0.8 too, but that range was 0.5 to 1.6, and it predicted the changes between one laboratory's films no better than assuming none. In–Zn and In–Ga–Zn oxides read 0.45 to 0.75, and no oxide of Hf or Zr could be checked. Other temperatures are nearly unchecked, and the cold values can be much lower still, as Si₃N₄'s was at 100 K.", "at_300_k_w_per_m_k": 0.645, "along_x_y_and_z_at_300_k_w_per_m_k": [0.687, 0.564, 0.683], "by_temperature_w_per_m_k": {"100 K": 0.348, "150 K": 0.461, "200 K": 0.543, "250 K": 0.602, "300 K": 0.645, "400 K": 0.7, "500 K": 0.733, "600 K": 0.753}}, "dielectric_response": {"method": "Perturbation theory in r²SCAN+rVV10 by our DFT code, on a shifted 2×2×2 mesh, with the ions' part from the harmonic modes at Γ. One soft mode can dominate that part in a cell.", "known_error": "These weren't themselves checked against measurements. In 356 oxide cells both constants were a median 2% above those of a method in VASP, whose static constant erred by about 25% against measured oxides. That one was 1.6 to 1.8 times too high for five of nine films with much La or Zr, and only 0.4 to 0.6 of the four highest measured constants, those of Nb₂O₅, SrTa₂O₆, LaLuO₃ and a bismuth borate.", "electronic_dielectric_constant": 3.56, "static_dielectric_constant": 16.1, "mean_born_charges_e": {"Hf": 4.72, "La": 4.14, "O": -2.17, "Si": 3.32}}, "run_times": ["r²SCAN+rVV10 relaxation, perturbation theory with a field and Allen–Feldman sums in our DFT code (100 atoms): 655 s on 16 vCPUs (AMD EPYC)."]}